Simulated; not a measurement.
{"property": "core-level binding energies and their shifts (XPS)", "surface": "bare C54-TiSi₂(001)", "species": "O3 (ozone), after a reaction on the surface. It is split into 3 × O (bonded to the surface's Si and Ti). Within the adsorbate 2 O–O bonds opened. Within the slab 5 Si–Ti and 3 Si–Si bonds opened and 1 Si–Ti and 1 Si–Si bonds formed.", "structure_from": "r²SCAN+rVV10 in our DFT code relaxed it, after a search with a learned potential. That search was for the whole adsorbate and met this product on the way, so other products may lie lower, and the barrier to it wasn't calculated. In that functional it lies at -14.66 eV from the clean slab and the free adsorbate.", "series": ["Core levels of the products of the adsorption of oxidants on bare C54-TiSi₂(001), changing the oxidant", "Core levels of the products of the adsorption of O3 on bare silicides and aluminides, changing the compound"], "slab": "The slab was cut from the bulk crystal, with 4 atomic layers. The lowest 2 are held at the bulk's places. Here its cell has 32 Ti, 64 Si and 3 O in all, on 1.57 nm², which makes 0.64 of the added species per nm². This four-layer slab takes a slight (2×1) distortion, which is calculated and not a measured one. The clean face is metastable, as a rearranged form of a slab of 96 atoms lies about 1.1 eV lower in r²SCAN+rVV10.", "definition": "A binding energy is the energy that takes one electron out of that atom's core shell, with the other electrons relaxed and the nuclei held, as in the main line of an X-ray photoelectron spectrum (XPS). It counts from the Fermi level. For a shift from a gas, the clean face's work function is added. A shift is this line less the other, so that a positive one is a higher binding energy. Its initial-state part is the change in the depth of the shell's Kohn–Sham level without a hole, and its final-state part is the rest, which is negative where the hole is better screened. Satellites, multiplets and vibrations are left out.", "method": "Plane-wave PAW DFT in VASP 6.6.1, in r²SCAN, RPBE and PBEsol, all on that one structure, with a cutoff of 450 eV, real-space projectors, Gaussian smearing of 0.15 eV, a Γ-centred 3×3 mesh, and the Coulomb kernel cut off across the vacuum. The PAW files are Ti_sv, Si_GW and O. Each energy is the difference of two self-consistent total energies, with and without the hole (ΔSCF). The hole is spherical and has no spin, and the rest of the core is frozen. The runs have no spin. The electron goes to the Fermi level. Our own classical correction, for a charge and its mirror image with the calculated dipole, takes out the repulsion of the hole's periodic images. Charges are Bader's, from critic2, and count the hole's own. They're only a rough guide to a shift, since a hole makes its atom's basin swell, and the border between two atoms of one element moves easily. So a species' gain of Bader electrons overstates what the hole draws from the slab, most of all where its atom is bonded to the surface. A bond here is a distance within about 0.4 Å of the sum of two covalent radii.", "scale": "The calculation gives only differences, so each functional is made to match one measured line of each element, which no shift depends on: O 1s at 539.9 eV in H2O gas (as given by Ozaki et al., 2016); Si 2p3/2 at 107.1 eV in SiH4 gas (our estimate from the 107.3 eV that Ozaki et al., 2016 give for Si 2p, which we take for the doublet's centre); Ti 2p3/2 at 453.8 eV from the Fermi level in titanium (as given by the X-Ray Data Booklet).", "known_errors": "Our lab check was on faces of metals, clean and with atoms or small molecules. r²SCAN missed 19 measured shifts of the substrate's own top atoms by 0.07 eV on average, or 20% of their mean size (RPBE by 0.06 eV and PBEsol by 0.06 eV), and by 0.1 at most, and had the right sign in 15 of the 15 of 0.2 eV or more. It missed 34 binding energies by 0.20 eV on average, or 0.05% (RPBE by 0.26 eV and PBEsol by 0.27 eV), and by 0.7 at most. In a change of those from one species or surface to another it missed by 0.29 eV, or 23% of the changes' mean size. That met our own marks. It had no case like this one, with such a species on this sort of substrate, so these values' errors may be larger. The scale of Ti is set in a metallic crystal, and carries over to other materials less well. On such scales r²SCAN's binding energies of gases were off from measurements by -0.1 to +0.1 eV for Sn, -1.2 to -0.3 eV for Ti, -1.1 to -0.3 eV for Cr, +0.3 to +0.4 eV for Fe and +0.2 to +0.9 eV for Co (at most 0.3%), and no other element was tested. A distance between such a line and another element's has that error too, and shifts between like compounds should be surer. On the molecules by which we chose the PAW files, r²SCAN's shifts differed on average from those of all-electron PySCF, whose whole core relaxes, by 0.03 eV for O (2%; 8 molecules; 0.05 eV in the final-state part alone), 0.18 eV for Si (7%; 6 molecules; 0.11 eV in the final-state part alone) and 0.09 eV for Ti (3%; 3 molecules; 0.10 eV in the final-state part alone). In tests on Al, Cu or Ru, a line moved by 0.02 eV on average and 0.07 at most with the holes twice as far apart, at the same coverage (6 holes, in PBEsol); by 0.01 eV on average and 0.02 at most with a finer k-mesh (6 holes, in PBEsol); by 0.04 eV on average and 0.14 at most with a cutoff of 600 eV and exact projectors (6 holes, in r²SCAN). At the top of a tall species the holes' distance moved one by 0.11 eV. No thicker slab of a metal was tested. No shift of a surface species from a free molecule was checked against measurements, and such a one also has the error of the face's vacuum level. The lines are for this coverage, and include the field of the species in the other cells. In three PBEsol tests outside metals, a quarter of the coverage moved a line by 0.14 to 0.37 eV, or 14 to 27% of the species' change to the vacuum level. A line also depends on its structure: bonds 0.02 Å shorter moved one molecule's Hf 4f by 0.22 eV.", "substrate": {"about": "Its own lines are of a hole in a supercell of 108 atoms of the bulk crystal, at the slab's calculated lattice. The scales' crystals have lattices of their own, so even a pure metal's line can differ a little from the one that sets its scale.", "binding_energy_eV": {"Ti 2p3/2": {"r²SCAN": 453.35, "RPBE": 453.39, "PBEsol": 453.36}, "Si 2p3/2": {"r²SCAN": 98.97, "RPBE": 99.08, "PBEsol": 99.16}}, "clean_face's_work_function_eV": {"r²SCAN": 3.76, "RPBE": 3.66, "PBEsol": 3.84}, "work_function_with_the_species_in_r²SCAN_eV": 4.24}, "lines": [{"line": "O 1s", "atom": "O1", "which_is": "O, bonded to 2 Si and Ti of the surface", "atoms_like_it_with_itself": 1, "bond_lengths_ang": {"surface Si": [1.71, 1.74], "surface Ti": [2.17]}, "height_over_the_clean_face's_outermost_heavy_atom_ang": 0.8, "binding_energy_eV": {"r²SCAN": 531.66, "RPBE": 531.56, "PBEsol": 531.75}, "shifts": [{"from": "free O3's O bonded to O", "eV": {"r²SCAN": -6.33, "RPBE": -6.36, "PBEsol": -6.18}, "initial-state_part_in_r²SCAN_eV": -2.68, "final-state_part_in_r²SCAN_eV": -3.65}], "in_r²SCAN": {"bader_charge_without_and_with_the_hole_e": [-1.61, -0.99], "species'_gain_of_bader_electrons_with_the_hole": 0.41, "correction_for_the_hole's_images_already_included_eV": 0.0}}, {"line": "O 1s", "atom": "O2", "which_is": "O, bonded to Si and Ti of the surface", "atoms_like_it_with_itself": 2, "bond_lengths_ang": {"surface Si": [1.61], "surface Ti": [1.91]}, "height_over_the_clean_face's_outermost_heavy_atom_ang": 1.0, "binding_energy_eV": {"r²SCAN": 530.22, "RPBE": 530.17, "PBEsol": 530.38}, "shifts": [{"from": "free O3's O bonded to O", "eV": {"r²SCAN": -7.77, "RPBE": -7.74, "PBEsol": -7.55}, "initial-state_part_in_r²SCAN_eV": -3.97, "final-state_part_in_r²SCAN_eV": -3.8}], "in_r²SCAN": {"bader_charge_without_and_with_the_hole_e": [-1.44, -0.88], "species'_gain_of_bader_electrons_with_the_hole": 0.48, "range_of_the_like_atoms'_initial-state_shifts_from_this_one_eV": [0.0, 0.07], "correction_for_the_hole's_images_already_included_eV": 0.0}}, {"line": "Si 2p3/2", "atom": "Si3", "which_is": "surface Si bonded to Si, and to 3 O of the species", "atoms_like_it_with_itself": 1, "bond_lengths_ang": {"Si": [2.42], "species O": [1.61, 1.63, 1.71]}, "height_over_the_clean_face's_outermost_heavy_atom_ang": 0.5, "binding_energy_eV": {"r²SCAN": 101.1, "RPBE": 101.04, "PBEsol": 101.08}, "shifts": [{"from": "the substrate's own line", "eV": {"r²SCAN": 2.13, "RPBE": 1.96, "PBEsol": 1.92}, "initial-state_part_in_r²SCAN_eV": 1.2, "final-state_part_in_r²SCAN_eV": 0.93}], "in_r²SCAN": {"bader_charge_without_and_with_the_hole_e": [2.43, 2.1], "correction_for_the_hole's_images_already_included_eV": 0.0}}, {"line": "Ti 2p3/2", "atom": "Ti4", "which_is": "surface Ti bonded to 7 Si, and to O of the species", "atoms_like_it_with_itself": 1, "bond_lengths_ang": {"Si": "2.52 to 2.75", "species O": [2.17]}, "height_over_the_clean_face's_outermost_heavy_atom_ang": -0.1, "binding_energy_eV": {"r²SCAN": 453.73, "RPBE": 453.75, "PBEsol": 453.73}, "shifts": [{"from": "the substrate's own line", "eV": {"r²SCAN": 0.37, "RPBE": 0.36, "PBEsol": 0.37}, "initial-state_part_in_r²SCAN_eV": 0.66, "final-state_part_in_r²SCAN_eV": -0.29}], "in_r²SCAN": {"bader_charge_without_and_with_the_hole_e": [1.29, 0.89], "correction_for_the_hole's_images_already_included_eV": 0.0}}, {"line": "Ti 2p3/2", "atom": "Ti5", "which_is": "surface Ti bonded to 7 Si, and to O of the species", "atoms_like_it_with_itself": 1, "bond_lengths_ang": {"Si": "2.57 to 2.87", "species O": [1.91]}, "height_over_the_clean_face's_outermost_heavy_atom_ang": 0.0, "binding_energy_eV": {"r²SCAN": 454.25, "RPBE": 454.24, "PBEsol": 454.21}, "shifts": [{"from": "the substrate's own line", "eV": {"r²SCAN": 0.9, "RPBE": 0.84, "PBEsol": 0.85}, "initial-state_part_in_r²SCAN_eV": 1.17, "final-state_part_in_r²SCAN_eV": -0.27}], "in_r²SCAN": {"bader_charge_without_and_with_the_hole_e": [1.46, 1.07], "correction_for_the_hole's_images_already_included_eV": 0.0}}, {"line": "Ti 2p3/2", "atom": "Ti6", "which_is": "surface Ti bonded to 4 Si, and to O of the species", "atoms_like_it_with_itself": 1, "bond_lengths_ang": {"Si": [2.48, 2.49, 2.65, 2.69], "species O": [1.86]}, "height_over_the_clean_face's_outermost_heavy_atom_ang": 0.2, "binding_energy_eV": {"r²SCAN": 454.48, "RPBE": 454.45, "PBEsol": 454.42}, "shifts": [{"from": "the substrate's own line", "eV": {"r²SCAN": 1.13, "RPBE": 1.06, "PBEsol": 1.06}, "initial-state_part_in_r²SCAN_eV": 1.31, "final-state_part_in_r²SCAN_eV": -0.18}], "in_r²SCAN": {"bader_charge_without_and_with_the_hole_e": [1.49, 1.09], "correction_for_the_hole's_images_already_included_eV": 0.0}}, {"line": "Si 2p3/2", "atom": "Si7", "which_is": "surface Si bonded to 2 Si and 3 Ti, and to O of the species", "atoms_like_it_with_itself": 1, "bond_lengths_ang": {"Si": [2.41, 2.41], "Ti": [2.54, 2.56, 2.6], "species O": [1.74]}, "height_over_the_clean_face's_outermost_heavy_atom_ang": -0.2, "binding_energy_eV": {"r²SCAN": 99.85, "RPBE": 99.88, "PBEsol": 99.96}, "shifts": [{"from": "the substrate's own line", "eV": {"r²SCAN": 0.87, "RPBE": 0.8, "PBEsol": 0.81}, "initial-state_part_in_r²SCAN_eV": 0.79, "final-state_part_in_r²SCAN_eV": 0.08}], "in_r²SCAN": {"bader_charge_without_and_with_the_hole_e": [0.3, -0.37], "correction_for_the_hole's_images_already_included_eV": 0.0}}], "agreement_of_the_functionals": {"shifts_whose_sign_they_agree_on": 7, "shifts_whose_sign_they_disagree_on": 0, "their_mean_span": "0.11 eV, or 4% of the shifts' mean size"}, "clean_face's_top_atoms'_binding_energies_in_r²SCAN_eV": ["Si bonded to 2 Si and 4 Ti, 0.1 Å deep: 99.04", "Ti bonded to 8 Si, 0.1 Å deep: 453.74", "Ti bonded to 10 Si, 2.2 Å deep: 453.35", "Ti bonded to 10 Si, 2.1 Å deep: 453.68", "Si bonded to 2 Si and 5 Ti, 2.2 Å deep: 99.11"], "structure": {"about": "In Å, with z along the outward normal. The atoms with lines are numbered, and the rest of the species and the slab's nearest atoms follow.", "cell_ang": [[12.547, 0.0, 0.0], [-1.763, 12.492, 0.0], [0.0, 0.0, 18.0]], "atoms": ["O1 0.00 0.00 0.00", "O2 -2.66 -0.45 0.12", "Si3 -1.26 -1.09 -0.38", "Ti4 0.18 1.95 -0.93", "Ti5 -4.09 0.37 -0.84", "Ti6 -0.26 -3.95 -0.62", "Si7 1.41 -0.30 -0.98", "O -0.86 -2.48 0.36", "Si 0.60 0.64 -3.04", "Si 2.90 1.58 -0.85", "Si -1.15 -1.53 -2.76", "Si -0.33 -3.98 -3.10", "Si 0.49 -6.21 0.09", "Ti 3.82 -1.10 -0.89", "Si -0.30 3.29 -3.05", "Si -0.57 4.38 -0.87", "Si -4.79 -2.06 -1.29", "Ti 1.56 -1.95 -2.99", "Si -3.66 -0.91 -3.06", "Si -4.78 1.68 -3.00", "Si 2.30 -3.30 -0.90", "Si -2.70 -5.03 -0.95", "Si 1.99 3.93 -0.87", "Si -5.00 2.92 -0.87", "Si -6.33 -0.90 0.02", "Si -2.47 2.62 -0.99", "Si 3.34 0.16 -3.01", "Si -6.85 1.14 -0.92", "Ti -2.05 1.19 -3.02", "Ti 2.43 2.73 -3.08", "Ti -6.50 -0.46 -2.93", "Si 2.33 -4.54 -3.00"]}, "run_times": ["the ground state of a slab in VASP, in PBEsol and then RPBE and then r²SCAN (99 atoms): 2,254 s on 16 vCPUs (Intel Xeon).", "a core hole of a slab in VASP, in PBEsol and then RPBE and then r²SCAN, 7 runs (99 atoms): 1,883 to 4,067 s each on 16 vCPUs (AMD EPYC, Intel Xeon)."]}